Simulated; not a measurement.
{"formula": "VCrP4", "space_group": "Cm", "property": "plasma frequency and Fermi velocity", "method": {"name": "r²SCAN", "program": "The DFT code and BoltzTraP2 26.3.1", "known_error": "In our tests on 28 metals, its plasma frequencies missed the measured ones by 13% in the median and were mostly too high, most of all in the magnets Fe and FeSn, at 1.7 and 2.6 times the measured."}, "notes": ["BoltzTraP2 interpolated the bands from 2806 irreducible k-points. The sums over the Fermi surface are at 300 K, without spin–orbit coupling. The plasma frequency is Drude's, unscreened. All electrons are taken to have one mean free path λ, which isn't calculated. Correlations that make electrons heavier are left out.", "These are the figures of the magnetic order that is given, and can change much with that order.", "The remaining notes are on the crystal's structure and ground state.", "r²SCAN puts the magnetic metals Cr, Fe and Co too low in energy beside many of their compounds, so one that has been made can seem unstable, most of all where that element is among its competing phases.", "r²SCAN can give a metal moments that are too large, or that the real one lacks, and can choose the wrong order."], "caution": "Some of these results are doubtful; see the notes after them.", "structure": {"cell": {"a": 8.287, "b": 3.052, "c": 7.136, "beta": 119.19}, "sites": [["V", "2a", 0, 0, 0], ["Cr", "2a", 0.3153, 0, 0.4051], ["P", "2a", 0.0101, 0, 0.6665], ["P", "2a", 0.2976, 0, 0.7264], ["P", "2a", 0.5549, 0, 0.297], ["P", "2a", 0.7604, 0, 0.1084]], "relaxed_in": "r²SCAN", "starting_structure": "a calculated one from the Open Quantum Materials Database"}, "values": {"plasma_frequency_eV": 0.86, "rms_fermi_velocity_1e5_m_per_s": 1.57, "resistivity_times_mean_free_path_1e-16_ohm_m2": 135, "lowest_plasma_frequency_eV": 0.63, "highest_plasma_frequency_eV": 1.17, "resistivity_times_mean_free_path_along_best_axis_1e-16_ohm_m2": 93.8, "resistivity_times_mean_free_path_along_worst_axis_1e-16_ohm_m2": 177}, "ground_state": {"method": "r²SCAN", "program": "dft", "energy_above_hull_meV_per_atom": 53, "magnetic_order": "antiferromagnetic", "kind_of_order_is_decided_in_this_method": false}, "notes_on_the_results": {"notes": ["The plasma frequency is 1.17 eV at 10° from the normal to the ab plane, 0.66 along b and 0.63 at 10° from a, with a root mean square of 0.86. On their own k-mesh, these sums have 0.15 states per eV and atom at the Fermi level.", "The resistivity times λ is 93.8 × 10⁻¹⁶ Ω m² at 3° from the normal to the ab plane, 169 at 3° from a and 177 along b, with a harmonic mean of 135.", "In this method it has few carriers, whose number rests on a slight overlap of the bands, so these figures are only rough.", "The remaining notes are on the crystal's structure and ground state.", "The magnetic order is undecided, since the lowest states are too close to rank with confidence.", "The ground state's bands, in r²SCAN, touch or overlap only slightly, and that functional can close a real gap."]}, "run_times": {"this_property": ["r²SCAN single point with band energies, 11 runs (12 atoms, 648 k-points, spin-polarised): from 34 s (bands at 132 k-points) to 56 s (bands at 320 k-points) on 16 vCPUs (AMD EPYC), summing to 7.8 min.", "BoltzTraP2, band interpolation and Boltzmann transport, 4 runs (12 atoms, 10 bands): from 4 s (132 irreducible k-points) to 30 s (2,806 irreducible k-points) on 4 vCPUs (AMD EPYC), summing to 45 s.", "Together these used 2.1 vCPU-hours."]}}